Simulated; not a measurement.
{"formula": "NbPdPt", "space_group": "Pmmm", "property": "plasma frequency and Fermi velocity", "method": {"name": "r²SCAN", "program": "The DFT code and BoltzTraP2 26.3.1", "known_error": "In our tests on 28 metals, its plasma frequencies missed the measured ones by 13% in the median and were mostly too high, most of all in the magnets Fe and FeSn, at 1.7 and 2.6 times the measured."}, "notes": ["BoltzTraP2 interpolated the bands from 371 irreducible k-points. The sums over the Fermi surface are at 300 K, without spin–orbit coupling. The plasma frequency is Drude's, unscreened. All electrons are taken to have one mean free path λ, which isn't calculated. Correlations that make electrons heavier are left out."], "caution": "The crystal's structure or ground state is in some doubt; see the notes after the results.", "structure": {"cell": {"a": 2.821, "b": 3.946, "c": 8.458}, "sites": [["Nb", "1a", 0, 0, 0], ["Nb", "1h", 0.5, 0.5, 0.5], ["Pd", "2q", 0, 0, 0.3364], ["Pt", "2t", 0.5, 0.5, 0.1675]], "relaxed_in": "r²SCAN", "starting_structure": "a calculated one from the Open Quantum Materials Database"}, "values": {"plasma_frequency_eV": 6.0, "rms_fermi_velocity_1e5_m_per_s": 6.1, "resistivity_times_mean_free_path_1e-16_ohm_m2": 8.64, "lowest_plasma_frequency_eV": 3.82, "highest_plasma_frequency_eV": 7.57, "resistivity_times_mean_free_path_along_best_axis_1e-16_ohm_m2": 5.54, "resistivity_times_mean_free_path_along_worst_axis_1e-16_ohm_m2": 20.4}, "ground_state": {"method": "r²SCAN", "program": "dft", "energy_above_hull_meV_per_atom": 32, "magnetic_order": "none"}, "notes_on_the_results": {"notes": ["The plasma frequency is 7.57 eV along a, 6.01 along b and 3.82 along c, with a root mean square of 6.00. On their own k-mesh, these sums have 0.58 states per eV and atom at the Fermi level.", "The resistivity times λ is 5.54 × 10⁻¹⁶ Ω m² along a, 8.50 along b and 20.4 along c, with a harmonic mean of 8.64.", "The remaining notes are on the crystal's structure and ground state.", "The crystal lies 32 meV per atom above another structure of this formula, one from OQMD in space group Cmcm."]}, "run_times": {"this_property": ["r²SCAN single point with band energies, 2 runs (6 atoms, 480 k-points): 23 s (bands at 150 k-points) and 32 s (bands at 320 k-points) on 4 vCPUs (Intel Xeon).", "r²SCAN single point with band energies (6 atoms, 480 k-points, bands at 371 k-points): 7 s on 16 vCPUs (AMD EPYC).", "BoltzTraP2, band interpolation and Boltzmann transport, 2 runs (6 atoms, 8 bands): 7 s (150 irreducible k-points) and 14 s (371 irreducible k-points) on 4 vCPUs (AMD EPYC).", "Together these used 6.9 vCPU-minutes."]}}